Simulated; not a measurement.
{"formula": "LaScPt2Si2", "space_group": "P-3m1", "property": "electric field gradients and quadrupole couplings", "method": {"name": "r²SCAN", "program": "dft", "known_error": "These runs use's own PAW data, which differ from the ground state's."}, "notes": ["The gradients are for atoms at rest. Vzz is the tensor's principal value of largest size. A coupling is the size of eQVzz/h, for the isotope's tabulated quadrupole moment Q (Stone, IAEA, INDC(NDS)-0833, 2021).", "Spin–orbit coupling is left out, which can move the gradients at and beside Pt. In our tests it moved some heavy elements' by next to nothing, and Bi's in Bi₂Se₃ by over half.", "We haven't compared a gradient at Pt with measurement, so the known error doesn't cover it."], "caution": "Some of these results are doubtful; see the notes after them.", "structure": {"cell": {"a": 4.298, "c": 7.219}, "sites": [["La", "1a", 0, 0, 0], ["Sc", "1b", 0, 0, 0.5], ["Pt", "2d", "1/3", "2/3", 0.3085], ["Si", "2d", "1/3", "2/3", 0.6999]], "relaxed_in": "r²SCAN", "starting_structure": "a calculated one from the Alexandria database"}, "values": {"sites": {"La": {"Vzz_1e21_V_per_m2": -5.55, "asymmetry": 0.0, "isotope": "139La", "quadrupole_coupling_size_MHz": 27.6, "highest_NQR_line_MHz": 5.92}, "Sc": {"Vzz_1e21_V_per_m2": 2.32, "asymmetry": 0.0, "isotope": "45Sc", "quadrupole_coupling_size_MHz": 12.4, "highest_NQR_line_MHz": 2.65}, "Pt": {"Vzz_1e21_V_per_m2": 28.4, "asymmetry": 0.0, "Vzz_axis": "along c"}, "Si": {"Vzz_1e21_V_per_m2": 3.87, "asymmetry": 0.0}}}, "ground_state": {"method": "r²SCAN", "program": "dft", "energy_above_hull_meV_per_atom": 9, "magnetic_order": "none"}, "notes_on_the_results": {"notes": ["By Löwdin's projections in the DFT code, Pt's d orbitals hold 8.95 electrons, and dxy + dx²−y² − (dxz + dyz)/2 − dz² is −0.06, with z along the axis of Vzz. These counts move charge from anions to cations, so they compare only between sites with like neighbours, and to about 0.03 electron. A positive imbalance makes Vzz more positive, but uneven p orbitals, which aren't counted, often outweigh it.", "The gradient at Pt is what is left of large parts that cancel.", "At La, Sc and Si, a coarser mesh of k-points may change the gradient by up to a quarter, or by 0.04 × 10²¹ V/m² where it is small."]}, "run_times": {"this_property": ["r²SCAN single point with electric field gradients (6 atoms, 4,356 k-points): 1.8 min on 4 vCPUs (Intel Xeon).", "r²SCAN single point with electric field gradients on a coarser k-mesh as a check (6 atoms, 1,944 k-points): 74 s on 4 vCPUs (Intel Xeon).", "r²SCAN single point (6 atoms, 972 k-points): 17 s on 4 vCPUs (AMD EPYC).", "Together these used 13 vCPU-minutes."]}}